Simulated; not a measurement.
{"formula": "BaLaPd4In2", "space_group": "P-6m2", "property": "Bader charges", "method": {"name": "r²SCAN, with Bader's analysis of the density", "program": "our DFT code", "known_error": "In our tests on over 100 crystals, our DFT code's and VASP's mean charges of an element differed by 0.01 e in the median, and by about 0.3 e at most, in perchlorates, where our DFT code's match a calculation with all the electrons."}, "notes": ["A Bader charge is not an oxidation state: in a salt it's usually smaller, and in an alloy it also counts how the atoms share the space.", "Our own script averages the atoms' charges, and gives any maximum of the density on a bond between two like atoms of a non-metal or metalloid to those atoms.", "Electrons between the atoms, as in an electride, count as an atom's unless the density has a maximum there."], "structure": {"cell": {"a": 4.656, "c": 10.208}, "sites": [["Ba", "1a", 0, 0, 0], ["La", "1d", "1/3", "2/3", 0.5], ["Pd", "2g", 0, 0, 0.3342], ["Pd", "2h", "1/3", "2/3", 0.2136], ["In", "2i", "2/3", "1/3", 0.2653]], "relaxed_in": "r²SCAN", "starting_structure": "a calculated one from the Open Quantum Materials Database"}, "values": {"mean_charges_e": {"Ba": 1.25, "La": 1.56, "Pd": -0.83, "In": 0.26}, "mean_basin_volumes_Å3": {"Ba": 28.8, "La": 22.0, "Pd": 23.8, "In": 22.9}}, "ground_state": {"method": "r²SCAN", "program": "our DFT code", "energy_above_hull_meV_per_atom": 14, "magnetic_order": "none"}, "run_times": {"this_property": ["Our DFT code, r²SCAN single point with Bader charges (8 atoms, 605 k-points): 31 s on 4 vCPUs (AMD EPYC)."]}}